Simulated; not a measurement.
{"formula": "V4Mn5Zn", "space_group": "P4/mmm", "property": "electric field gradients and quadrupole couplings", "method": {"name": "r²SCAN", "program": "dft", "known_error": "In our tests on 74 crystals, none a known magnet or with a U, 83 quadrupole couplings lay typically 10% from the measured ones, but small ones can be far off, and in four salts with nearly degenerate d orbitals Fe's Mössbauer splittings were mostly 1.6 to 3 times too large."}, "notes": ["The gradients are those of the magnetic state, whose order, uneven filling of the orbitals or slight distortion can give a site a gradient or an asymmetry that the structure's symmetry forbids. An NQR line leaves out the hyperfine field of that order, which would split it.", "The remaining notes are on the crystal's structure and ground state.", "r²SCAN can give a metal moments that are too large, or that the real one lacks, and can choose the wrong order.", "r²SCAN's large moments on V or Mn made several metals' volumes over 5% too large in our tests."], "caution": "Some of these results are doubtful; see the notes after them.", "structure": {"cell": {"a": 3.053, "c": 14.643}, "sites": [["V", "2g", 0, 0, 0.1014], ["V", "2g", 0, 0, 0.3056], ["Mn", "1c", 0.5, 0.5, 0], ["Mn", "2h", 0.5, 0.5, 0.2008], ["Mn", "2h", 0.5, 0.5, 0.3977], ["Zn", "1b", 0, 0, 0.5]], "relaxed_in": "r²SCAN", "starting_structure": "a calculated one from the Alexandria database"}, "values": {"sites": null}, "ground_state": {"method": "r²SCAN", "program": "dft", "energy_above_hull_meV_per_atom": 10, "magnetic_order": "antiferromagnetic"}, "notes_on_the_results": {"notes": ["The gradients are for atoms at rest. Vzz is the tensor's principal value of largest size, in 10²¹ V/m², and η its asymmetry. C_Q is the size of eQVzz/h, for ⁵¹V, which has spin 7/2 and Q = −52 mb (Stone, IAEA, INDC(NDS)-0833, 2021). A site's number counts its element's sites in the structure's order. None is given as a value, since a gradient at V didn't settle.", "The gradient at V1 didn't settle, since its Vzz of about +0.09 changes by 0.06 on a coarser mesh of k-points.", "At V2, Vzz = +1.29 along c (towards a neighbouring Zn) and η = 0, so ⁵¹V has C_Q = 1.63 MHz and its highest NQR line at 0.349 MHz.", "By Löwdin's projections, V2's d orbitals hold 3.98 electrons, and dxy + dx²−y² − (dxz + dyz)/2 − dz² is +0.02, with z along the axis of Vzz. These counts move charge from anions to cations, so they compare only between sites with like neighbours, and to about 0.03 electron. A positive imbalance makes Vzz more positive, but uneven p orbitals, which aren't counted, often outweigh it.", "Vzz at other sites: Mn1 −1.27, Mn2 −1.48, Mn3 +0.34, Zn −3.93.", "At another element's site that isn't called unsure, a coarser mesh of k-points may change the gradient by up to a quarter, or by 0.04 × 10²¹ V/m² where it is small."]}, "run_times": {"this_property": ["r²SCAN single point with electric field gradients, 2 runs (20 atoms, spin-polarised): 54 s (324 k-points) and 61 s (900 k-points) on 16 vCPUs (AMD EPYC).", "r²SCAN single point (20 atoms, 338 k-points, spin-polarised): 47 s on 16 vCPUs (AMD EPYC).", "Together these used 43 vCPU-minutes."]}}